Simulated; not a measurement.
{"formula": "C8H18N4O5", "space_group": "C2", "property": "orbital make-up of the electronic states", "method": {"name": "r²SCAN+rVV10, with Löwdin's projections of the states", "program": "our DFT code", "known_error": "In our tests on 61 crystals, our DFT code and VASP agreed within 0.05 eV on a centre and 1 point on a share nine times in ten, but another choice of orbitals often changes a share by 10 to 60% of itself, and typically moves a centre by 0.1 eV, or by 0.3 for an early metal's d and 0.7 for a metal's p."}, "notes": ["Our DFT code projects the states on free atoms' orbitals, made orthogonal by Löwdin's method, and our own script averages over energy, so counts and shares are approximate.", "A shell's centre is the mean energy of the middle 80% of its filled states, over all its element's atoms, and its marks are the means around their 10% and 90% points. Its count includes its share of the bonds, so a formally empty shell has one too.", "What a shell has below the lowest energy that is counted, as in the 2s bands of N, O and F, is left out, so its count can be short.", "Energies are from the valence-band top, and states are counted down to −12 eV. A shell may have gaps between its marks, so its centre is a mean and needn't be a level. Weight in a distant band can pull a mark far out, and the centre too.", "The shares of the highest filled and the lowest empty state are means over any states that are degenerate with them. Those within 0.3 eV can differ, since a flatter band nearby can outweigh that state.", "The rest of the states lies in shells that aren't named, such as most elements' outer s, or in no orbital, as between the atoms.", "The remaining notes are on the crystal's structure and ground state.", "In a crystal of molecules, the gap in r²SCAN+rVV10 was typically 35 to 45% narrower than by G₀W₀ in our tests."], "structure": {"cell": {"a": 10.275, "b": 4.696, "c": 11.491, "beta": 90.78}, "sites": [["C", "4c", 0.0256, 0, 0.6626], ["C", "4c", 0.0328, 0.1444, 0.7804], ["C", "4c", 0.0995, 0.06, 0.1718], ["C", "4c", 0.1492, 0.8945, 0.6082], ["H", "4c", 0.0264, 0.1487, 0.3957], ["H", "4c", 0.0419, 0.3747, 0.7733], ["H", "4c", 0.0617, 0.4945, 0.0385], ["H", "4c", 0.1318, 0.105, 0.9433], ["H", "4c", 0.1267, 0.7897, 0.5256], ["H", "4c", 0.1447, 0.8231, 0.8622], ["H", "4c", 0.2, 0.7416, 0.6644], ["H", "4c", 0.2148, 0.0725, 0.5919], ["H", "4c", 0.2286, 0.1216, 0.8254], ["O", "2a", 0, 0.6238, 0], ["O", "4c", 0.0597, 0.7597, 0.3177], ["O", "4c", 0.1534, 0.1855, 0.0872], ["N", "4c", 0.1401, 0.04, 0.8567], ["N", "4c", 0.1498, 0.8463, 0.23]], "relaxed_in": "r²SCAN+rVV10", "starting_structure": "a measured one from the Crystallography Open Database"}, "values": {"filled_shells": {"C 2p": {"electrons_per_atom": 2.6, "centre_eV": -5.82, "lower_mark_eV": -9.4, "upper_mark_eV": -3.0}, "H 1s": {"electrons_per_atom": 0.6, "centre_eV": -6.43, "lower_mark_eV": -9.9, "upper_mark_eV": -3.5}, "O 2p": {"electrons_per_atom": 4.6, "centre_eV": -4.05, "lower_mark_eV": -8.3, "upper_mark_eV": -0.8}, "N 2p": {"electrons_per_atom": 3.6, "centre_eV": -6.16, "lower_mark_eV": -9.8, "upper_mark_eV": -1.1}}, "shares_within_0.3_eV_of_the_valence_band_top_percent": {"O 2p": 54, "N 2p": 33, "C 2p": 9, "H 1s": 3, "the rest": 2}, "shares_within_0.3_eV_of_the_conduction_band_bottom_percent": {"C 2p": 36, "N 2p": 21, "H 1s": 15, "O 2p": 10, "the rest": 18}, "shares_of_the_highest_filled_state_percent": {"O 2p": 54, "N 2p": 31, "C 2p": 9, "H 1s": 3, "the rest": 2}, "shares_of_the_lowest_empty_state_percent": {"C 2p": 34, "H 1s": 19, "N 2p": 18, "O 2p": 8, "the rest": 21}}, "ground_state": {"method": "r²SCAN+rVV10", "program": "our DFT code", "energy_above_hull_meV_per_atom": 245, "magnetic_order": "none"}, "run_times": {"this_property": ["Our DFT code, r²SCAN+rVV10 single point with density of states (35 atoms, 108 k-points, 845-point k-mesh for the density of states): 1.9 min on 16 vCPUs (Intel Xeon)."]}}